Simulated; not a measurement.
{"formula": "CaIrSi2", "space_group": "Cmcm", "property": "relaxed structure and formation energy", "method": {"name": "r²SCAN", "program": "dft", "known_error": "On alloys and other crystals with few anions or none in our tests, it missed measured formation enthalpies by 0.05 eV per atom and volumes by 1.5% on average. Its competing phases and elements may have used any of our builds. Put on one zero, their energies agreed within 0.13 meV per atom in nine of ten, but about one magnetic run in fifty ended in another state."}, "notes": ["A learned potential took the relaxation's first steps, and DFT finished it. No distortion of lower symmetry was looked for, except any that an order of spins or orbitals brings, so the crystal may be unstable against one.", "The values with spin–orbit coupling rest on a further run, with no atom moved. All the others leave it out.", "The hull is built from a list of measured and predicted phases of these elements, in the same method. Most of those were relaxed by a learned potential and then loosely by DFT, which in a few left the potential's cell as it was.", "In our tests the cohesive energies of 22 transition metals missed by 0.4 eV per atom on average, and a compound carries its elements' errors in proportion.", "The states at the Fermi level are averaged over about 0.1 eV.", "A label such as Si1 counts that element's sites, in the structure's order.", "The formation energy is relative to fcc Ca, fcc Ir and diamond Si."], "caution": "Some of these results are doubtful; see the notes after them.", "values": {"formation_energy_eV_per_atom": -0.801, "energy_above_hull_meV_per_atom": 19, "cohesive_energy_eV_per_atom": 5.44, "band_gap_eV": 0.0, "states_at_fermi_level_per_eV_per_atom": 0.39, "unenhanced_sommerfeld_coefficient_mJ_per_K2_per_mol_of_atoms": 0.92, "density_g_per_cm3": 6.55, "volume_Å3_per_atom": 18.28, "magnetic_order": "none", "formation_energy_with_spin_orbit_eV_per_atom": -0.792, "band_gap_with_spin_orbit_eV": 0.0, "states_at_fermi_level_with_spin_orbit_per_eV_per_atom": 0.38, "dimensions_of_bonding": 3, "is_polar": false, "nearest_neighbours_Å": {"Ir–Si": 2.37, "Ca–Si": 3.12}, "neighbours": {"Ca": "10 Si at 3.12 to 3.37 Å and 4 Ir at 3.17 Å", "Ir": "5 Si (1 at 2.37, 2 at 2.38 and 2 at 2.47 Å) and 4 Ca at 3.17 Å", "Si1": "1 Ir at 2.37 Å, 2 Si at 2.39 Å and 6 Ca (4 at 3.12 and 2 at 3.30 Å)", "Si2": "4 Ir (2 at 2.38 and 2 at 2.47 Å), 4 Si at 2.92 Å and 4 Ca (2 at 3.13 and 2 at 3.37 Å)"}, "shortest_distances_of_other_pairs_Å": {"Ir–Ir": 3.87, "Ca–Ca": 3.91}, "lowest_mixture_of_other_formulas": [{"formula": "Ca2Ir3Si5", "space_group": "C2/c", "share_of_atoms": 0.833, "formation_energy_eV_per_atom": -0.862, "structure_is_from": "Alexandria"}, {"formula": "CaSi", "space_group": "Cmcm", "share_of_atoms": 0.167, "formation_energy_eV_per_atom": -0.609, "structure_is_from": "the Materials Project"}], "energy_above_that_mixture_meV_per_atom": 19}, "structure": {"cell": {"a": 4.313, "b": 17.339, "c": 3.911}, "sites": [["Ca", "4c", 0, 0.1047, 0.25], ["Ir", "4c", 0, 0.3235, 0.25], ["Si", "4c", 0, 0.4604, 0.25], ["Si", "4c", 0, 0.7544, 0.25]], "relaxed_in": "r²SCAN", "before_relaxation": {"source": "a calculated one from the Open Quantum Materials Database", "space_group": "Cmcm", "cell": {"a": 4.31, "b": 17.459, "c": 3.948}, "sites": [["Ca", "4c", 0, 0.1045, 0.25], ["Ir", "4c", 0, 0.3237, 0.25], ["Si", "4c", 0, 0.4604, 0.25], ["Si", "4c", 0, 0.754, 0.25]]}}, "notes_on_the_results": {"notes": ["Learned potentials relaxed some other structures of this formula and put them higher, and DFT didn't calculate them, so one may still be lower.", "The relaxed crystal is itself among the listed phases, one from OQMD.", "No lower state came from starting with parallel or opposed spins."]}, "run_times": {"relaxation_and_ground_state": ["The learned potential PET-MAD, first guess at the structure, which DFT may not use (8 atoms): 13 s on 4 vCPUs (Intel Xeon).", "r²SCAN single point, 12 runs: from 5 s (8 atoms, 252 k-points, light settings) to 56 s (16 atoms, 120 k-points, spin-polarised, light settings) on 4 vCPUs, summing to 5.3 min.", "r²SCAN single point (16 atoms, 126 k-points, spin-polarised, light settings): 15 s on 16 vCPUs (Intel Xeon).", "r²SCAN relaxation, 2 runs (8 atoms): 10 s (576 k-points, 7 steps) and 11 s (270 k-points, 6 steps) on 16 vCPUs.", "r²SCAN single point with band energies (8 atoms, 320 k-points, bands at 262 k-points): 13 s on 4 vCPUs (Intel Xeon 6975P-C).", "r²SCAN single point with density of states (8 atoms, 160 k-points, 1,280-point k-mesh for the density of states): 39 s on 4 vCPUs (Intel Xeon Platinum 8259CL).", "r²SCAN+SOC single point with density of states (8 atoms, 160 k-points, 1,280-point k-mesh for the density of states): 4 s on one H100 GPU.", "Together these used 35 vCPU-minutes and 4 s of an H100."]}}